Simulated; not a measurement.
{"formula": "Yb2Tl", "space_group": "Pnma", "property": "relaxed structure and formation energy", "method": {"name": "r²SCAN", "program": "our DFT code", "known_error": "On alloys and other crystals with few anions or none in our tests, it missed measured formation enthalpies by 0.05 eV per atom and volumes by 1.5% on average. Its competing phases and elements may have used any of our builds. Put on one zero, their energies agreed within 0.13 meV per atom in nine of ten, but about one magnetic run in fifty ended in another state."}, "notes": ["A learned potential took the relaxation's first steps, and DFT finished it. No distortion of lower symmetry was looked for, except any that an order of spins or orbitals brings, so the crystal may be unstable against one.", "The hull is built from a list of measured and predicted phases of these elements, in the same method. Most of those were relaxed by a learned potential and then loosely by DFT, which in a few left the potential's cell as it was.", "Without spin–orbit coupling, which lowers free atoms of Tl, Pb, Bi and Po, the cohesive energy is too high.", "The states at the Fermi level are averaged over about 0.1 eV.", "A label such as Yb1 counts that element's sites, in the structure's order.", "The formation energy is relative to fcc Yb and hcp Tl.", "r²SCAN binds trivalent Yb too weakly, by about 0.6 eV for each Yb atom beyond its usual error, and divalent YbCl₂ by 0.4, in our tests against measurement. It also puts Yb's filled 4f levels too high, which narrows the gap of a compound of divalent Yb or closes it."], "caution": "Some of these results are doubtful; see the notes after them.", "values": {"formation_energy_eV_per_atom": -0.437, "energy_above_hull_meV_per_atom": 0, "cohesive_energy_eV_per_atom": 2.48, "band_gap_eV": 0.0, "states_at_fermi_level_per_eV_per_atom": 1.45, "unenhanced_sommerfeld_coefficient_mJ_per_K2_per_mol_of_atoms": 3.41, "density_g_per_cm3": 10.37, "volume_Å3_per_atom": 29.39, "magnetic_order": "none", "formation_energy_with_spin_orbit_eV_per_atom": -0.493, "band_gap_with_spin_orbit_eV": 0.0, "states_at_fermi_level_with_spin_orbit_per_eV_per_atom": null, "dimensions_of_bonding": 3, "is_polar": false, "nearest_neighbours_Å": {"Yb–Tl": 3.13}, "neighbours": {"Yb1": "5 Tl (1 at 3.28, 2 at 3.29 and 2 at 3.62 Å) and 8 Yb at 3.58 to 3.68 Å", "Yb2": "5 Tl (1 at 3.13, 3 at 3.17 and 1 at 3.97 Å) and 8 Yb at 3.58 to 3.80 Å", "Tl": "10 Yb at 3.13 to 3.97 Å"}, "lowest_mixture_of_other_formulas": [{"formula": "Yb8Tl3", "space_group": "P-1", "share_of_atoms": 0.733, "formation_energy_eV_per_atom": -0.341, "structure_is_from": "the Materials Project"}, {"formula": "YbTl", "space_group": "Pm-3m", "share_of_atoms": 0.267, "formation_energy_eV_per_atom": -0.535, "structure_is_from": "the Materials Project"}], "energy_above_that_mixture_meV_per_atom": -44}, "measured": ["Measured at an unlisted temperature: a = 7.217 Å, b = 5.270 Å and c = 9.821 Å (Cirafici and Fornasini, Journal of the Less-Common Metals 154, 79, 1989; COD 1523406). The relaxed volume is 5.6% smaller. In the measured cell, the relaxed fractional coordinates put every atom within 0.05 Å of its measured place.", "Measured: volume 31.13 Å³/atom (diffraction)."], "structure": {"cell": {"a": 7.101, "b": 5.172, "c": 9.603}, "sites": [["Yb", "4c", 0.0281, 0.25, 0.2012], ["Yb", "4c", 0.1718, 0.25, 0.5696], ["Tl", "4c", 0.2282, 0.25, 0.893]], "relaxed_in": "r²SCAN", "before_relaxation": {"source": "a measured one from the Crystallography Open Database", "space_group": "Pnma", "cell": {"a": 7.217, "b": 5.27, "c": 9.821}, "sites": [["Yb", "4c", 0.0318, 0.25, 0.1991], ["Yb", "4c", 0.1693, 0.25, 0.5672], ["Tl", "4c", 0.2271, 0.25, 0.8888]]}}, "notes_on_the_results": {"notes": ["The values with spin–orbit coupling rest on a further run, with no atom moved. All the others leave it out. In our tests on six compounds, our DFT code and VASP differed by 0.01 eV per atom on average in the coupling's effect on the formation energy. The states vary steeply with energy near the Fermi level, so their average can be far from the density at that level itself.", "Its volume ends 6% smaller than in the measured structure from which it began, which is beyond the usual error.", "Learned potentials relaxed some other structures of this formula and put them higher, and DFT didn't calculate them, so one may still be lower. The nearest is in space group P6_3/mmc, and is estimated to lie about 15 meV per atom higher.", "The relaxed crystal is itself among the listed phases, one from the Materials Project, and the Materials Project or the COD lists a sample in its space group.", "No lower state came from starting with parallel or opposed spins."]}, "run_times": {"relaxation_and_ground_state": ["The learned potential PET-MAD, first guess at the structure, which DFT may not use (12 atoms): 10 s on 4 vCPUs (Intel Xeon).", "Our DFT code, r²SCAN single point, 10 runs (12 atoms): from 17 s (96 k-points, light settings) to 56 s (96 k-points, spin-polarised, light settings) on 4 vCPUs (AMD EPYC), summing to 6.4 min.", "Our DFT code, r²SCAN single point, 2 runs (12 atoms, 96 k-points, spin-polarised, light settings): 10 to 17 s each on 16 vCPUs (AMD EPYC).", "Our DFT code, r²SCAN relaxation, 2 runs (12 atoms): 14 s (120 k-points, 3 steps) and 17 s (96 k-points, 6 steps) on 16 vCPUs (AMD EPYC).", "Our DFT code, r²SCAN single point with band energies (12 atoms, 120 k-points, bands at 137 k-points): 23 s on 16 vCPUs (AMD EPYC).", "Our DFT code, r²SCAN single point with density of states (12 atoms, 64 k-points, 512-point k-mesh for the density of states): 16 s on 16 vCPUs (AMD EPYC).", "Our DFT code, r²SCAN+SOC single point with density of states (12 atoms, 64 k-points, 512-point k-mesh for the density of states): 66 s on 16 vCPUs (AMD EPYC).", "Together these used 70 vCPU-minutes."]}}